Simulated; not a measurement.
{"step": "TiCl4* + H* → TiCl3* + HCl*", "face": "C49-TiSi₂(021)", "about": "Part of a network of reactions for the thermal atomic layer deposition of TiSi2 on itself. The slab was cut from the crystal at rev-vdW-DF2's lattice (a = 3.537, b = 13.585, c = 3.572 Å), and is 8.6 Å thick, with its lowest 56% of atoms held and Si outermost. In rev-vdW-DF2 it had the lowest surface energy, by only 0.1%, of 34 endings of 9 low-index faces that aren't polar, each in its smallest cell, at chemical potentials midway between those of the film's equilibria with its two neighbouring solids. In rev-vdW-DF2's tests of this slab with Cl, CO and an adatom, a finer k-mesh than the energies' moved an energy of adsorption by up to 0.010 eV (0.7%), a wider cell (where the site was the same) by 0.01 eV (0.8%), and more held layers by 0.04 eV (3.3%), where the percentages are of those energies' mean size. By rev-vdW-DF2's static energies this ending would take up more Si even at the film's Si-poor limit, so a lone fragment here binds to a face that would probably be partly covered. The solid TiSi2 of a cycle's reactions is the usual form, against which this one's static energy is -0.015 eV an atom in rev-vdW-DF2. The film is taken to be this form of the crystal, though it may grow in another, or be amorphous.", "method": "Plane-wave PAW DFT in our DFT code. rev-vdW-DF2 made the structures and vibrations, from starts that learned potentials proposed, and r²SCAN+rVV10, optB88-vdW and RPBE are single points on those structures. optB88-vdW is close kin to rev-vdW-DF2, so their agreement shows little, and RPBE has no dispersion, so it binds large fragments too weakly. A star marks what is adsorbed. Each fragment is alone in its cell on a clean face, where a film that grows is crowded and rough. Energies are electronic, with no zero-point energy unless they say so. The slab is Ti30Si60, with its lowest 50 atoms held, in a cell of 1.36 nm² by 27.5 Å, with a dipole correction. Its k-mesh is 2×2 shifted for structures and 3×3 for energies, which are extrapolated from a Gaussian smearing of 0.2 eV. Each energy had a search for lower electronic states. rev-vdW-DF2's also tested for a magnet, and the other methods have spin only where it found one. Wavenumbers are with the slab held still, so by the reduced mass the stretch of a bond to one of its atoms is too low, by up to about half where that atom is much the lighter. Reactants and products are each at their lowest found, and apart, from runs that aren't among those timed here. For a metal complex that any cycle doses, a whole silane, H2, O2, O3 and N2O, that is only among the forms in which it lands from the gas. Atoms count as bonded within 1.22 times the sum of their covalent radii plus 0.1 Å, and hollows of different stacking aren't told apart.", "search": "The learned potential PET-MAD began 36 scans and 80 guesses with the bonds half made, and refined the lowest. Another learned potential climbed from 32 copies of the lowest tops. DFT tried 3 of the lowest paths, and a lower one may exist. Moves between sites and conformers are taken to be faster than the step. One calculator jumped between all these structures, which is the likely cause of any warning on its trajectory's energy.", "known_errors": ["Against 15 barriers of small molecules on Ru, Rh, Ir and NiAl, derived from measurements (three are those of functionals that match molecular beams, one of them RPBE), the mean absolute error was 0.41 eV (46% of the mean size) in rev-vdW-DF2, 0.50 (55%) in r²SCAN+rVV10, 0.35 (39%) in optB88-vdW and 0.16 (18%) in RPBE. On average rev-vdW-DF2 put the 7 from the gas 0.56 eV (77%) too low, the 5 splittings on the surface 0.29 eV (31%) too low and the 3 recombinations 0.28 eV (22%) too high. In rev-vdW-DF2, 29 differences between them of over 0.2 eV (0.87 on average) were 58% off, and 86% had the right sign. So rev-vdW-DF2 missed our pass mark (0.2 eV and 25%, with differences under 50% off and 85% right in sign). RPBE met it. Trends between faces are barely tested. No measured case had a halogen, a precursor or a large ligand, or was on Mo or a silicide.", "In all 26 whole reactions that were checked against tabulated enthalpies (of metal halides, carbonyls and RuO₄), all four methods put the way from the gaseous precursor to the film too far uphill, by a mean 1.6 to 1.9 eV a molecule (47% to 57% of the mean size). Their spread doesn't show this error, and how it's shared among the steps is unknown.", "A random 162 steps were searched again on PET-MAD alone, about three times as hard and from another seed. In rev-vdW-DF2 its top was over 0.1 eV lower (about 14% of a typical barrier) in 24, and that much higher in 11. Only 10 of the lower ones were converged saddles that lead to the products, and those were at most 0.5 eV lower.", "As a test of the program alone, VASP made r²SCAN+rVV10 single points on the same structures for 1099 steps of smaller fragments without spin. Its barriers differed from our DFT code's by a mean 0.004 eV (0.6% of their mean size), and by at most 0.03."], "outcome": "On the lowest proposed path DFT couldn't converge this step's saddle, so the barrier is only an estimate, which may be too high or too low. The top is no stationary point: DFT relaxed it with its reacting coordinates held where PET-MAD's path was highest, and with springs on any other bond within the adsorbate that was about to part. ", "reaction_energy_eV": {"rev-vdW-DF2": 0.27, "r²SCAN+rVV10": 0.31, "optB88-vdW": 0.34, "RPBE": 0.97, "range": "0.70 eV, 148% of their mean size (0.07 eV without RPBE)", "signs": "agree"}, "in_rev-vdW-DF2": {"apart": {"TiCl4*": "no bond to the slab", "H*": "H to 1 Si", "TiCl3*": "Ti to 2 Si and 2 Ti; Cl to 2 Ti (×2)", "HCl*": "no bond to the slab"}, "at_the_top": {"bonds_to_the_slab_Å": {"H6–Si(s)": [1.65]}, "own_bonds_Å": {"Ti1–Cl2": 2.19, "Ti1–Cl3": 2.19, "Ti1–Cl4": 2.18, "Ti1–Cl5": 2.25}, "bader_charge_e": -0.76, "bader_charges_e": {"Ti1": 1.89, "Cl2": -0.52, "Cl3": -0.51, "Cl4": -0.48, "Cl5": -0.56, "H6": -0.58}, "work_function_eV": {"clean": 4.95, "with_it": 5.09}, "largest_move_of_a_slab_atom_Å": 0.21, "wavenumbers_cm-1": "8 15 21 31 39 49 102 108 116 131 133 328 430 454 472 474 636 1176", "structure_Å": "Ti1 0.00 0.00 3.54; Cl2 -1.79 1.09 2.89; Cl3 1.83 1.14 3.17; Cl4 -0.16 -0.34 5.69; Cl5 0.05 -2.02 2.55; H6 -1.10 -1.35 0.06; Si(s) -2.17 -2.61 0.06"}}, "notes": ["TiCl4* is taken as it lands from the gas, with no full bond from its Ti to the slab. A form with one may be much lower, and may be the one in which it lands on another face.", "In RPBE the top lies below the reactants or the products, so the barrier is only the rise to the higher of those."], "doubts": ["Some of these results are doubtful; see the notes after them."], "notes_on_the_results": {"doubts": ["TiCl3* moves an atom of the slab by 1.33 Å, so it doesn't simply lie on the face as that was cut."]}, "run_times": ["a search for a fragment's poses with the learned potential PET-MAD (95 atoms): 614 s on 16 vCPUs (Intel Xeon).", "a search for a step's saddles with the learned potential PET-MAD (96 atoms): 5,140 s on 16 vCPUs (AMD EPYC).", "rev-vdW-DF2 search for a saddle and its ends in our DFT code, with the learned potential PET-MAD choosing the steps (96 atoms): 7,575 s on 16 vCPUs (Intel Xeon).", "rev-vdW-DF2 relaxation of a slab in our DFT code (90 atoms): 52 s on 16 vCPUs (Intel Xeon).", "rev-vdW-DF2 single point on a slab in our DFT code, with a search for lower electronic states, 3 runs (90 to 96 atoms): 22 to 432 s each on 16 vCPUs (AMD EPYC, Intel Xeon).", "r²SCAN+rVV10 single point on a slab in our DFT code, with a search for lower electronic states, 2 runs (90 to 96 atoms): 124 to 157 s each on 16 vCPUs (AMD EPYC).", "optB88-vdW single point on a slab in our DFT code, with a search for lower electronic states, 2 runs (90 to 96 atoms): 68 to 97 s each on 16 vCPUs (Intel Xeon).", "RPBE single point on a slab in our DFT code, with a search for lower electronic states, 2 runs (90 to 96 atoms): 32 to 38 s each on 16 vCPUs (AMD EPYC).", "searches for saddles and their ends with a learned potential, and not DFT (96 atoms): 18 s on one shared H100.", "rev-vdW-DF2 force constants of an adsorbate by finite differences in our DFT code (96 atoms): 1,077 s on 16 vCPUs (Intel Xeon)."]}